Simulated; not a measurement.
{"step": "Al(N(CH3)2)* + H* → Al* + HN(CH3)2*", "face": "η₂-CuAl(001)", "about": "Part of a network of reactions for the thermal atomic layer deposition of CuAl on itself. The slab was cut from the crystal at rev-vdW-DF2's lattice (a = 12.064, b = 4.085, c = 6.914 Å), and is 11.3 Å thick, with its lowest 70% of atoms held and Al and Cu outermost. That cell is monoclinic, with β = 124.9°. In rev-vdW-DF2 it had the lowest surface energy of 43 endings of 6 low-index faces that aren't polar, each in its smallest cell, at chemical potentials midway between those of the film's equilibria with its two neighbouring solids. In rev-vdW-DF2's tests of this slab with Cl, CO and an adatom, a finer k-mesh than the energies' moved an energy of adsorption by up to 0.02 eV (1.6%), a wider cell (where the site was the same) by 0.01 eV (1.1%), and more held layers by 0.05 eV (3.6%), where the percentages are of those energies' mean size. The film is taken to be this form of the crystal, though it may grow in another, or be amorphous.", "method": "Plane-wave PAW DFT in our DFT code. rev-vdW-DF2 made the structures and vibrations, from starts that learned potentials proposed, and r²SCAN+rVV10, optB88-vdW and RPBE are single points on those structures. optB88-vdW is close kin to rev-vdW-DF2, so their agreement shows little, and RPBE has no dispersion, so it binds large fragments too weakly. A star marks what is adsorbed. Each fragment is alone in its cell on a clean face, where a film that grows is crowded and rough. Energies are electronic, with no zero-point energy unless they say so. The slab is Al60Cu55, with its lowest 80 atoms held, in a cell of 1.23 nm² by 30 Å, with a dipole correction. Its k-mesh is 2×2 shifted for structures and 3×3 shifted for energies, which are extrapolated from a Gaussian smearing of 0.2 eV. Each energy had a search for lower electronic states. rev-vdW-DF2's also tested for a magnet, and the other methods have spin only where it found one. Wavenumbers are with the slab held still, so by the reduced mass the stretch of a bond to one of its atoms is too low, by up to about half where that atom is much the lighter. Reactants and products are each at their lowest found, and apart, from runs that aren't among those timed here. Atoms count as bonded within 1.22 times the sum of their covalent radii plus 0.1 Å, and hollows of different stacking aren't told apart.", "search": "The learned potential PET-MAD began 18 scans and 40 guesses with the bonds half made, and refined the lowest, which it also tried at 24 other places. Another learned potential climbed from 32 copies of the lowest tops. DFT tried 3 of the lowest paths, and a lower one may exist. Moves between sites and conformers are taken to be faster than the step. One calculator jumped between all these structures, which is the likely cause of any warning on its trajectory's energy.", "known_errors": ["Against 15 barriers of small molecules on Ru, Rh, Ir and NiAl, derived from measurements (three are those of functionals that match molecular beams, one of them RPBE), the mean absolute error was 0.41 eV (46% of the mean size) in rev-vdW-DF2, 0.50 (55%) in r²SCAN+rVV10, 0.35 (39%) in optB88-vdW and 0.16 (18%) in RPBE. On average rev-vdW-DF2 put the 7 from the gas 0.56 eV (77%) too low, the 5 splittings on the surface 0.29 eV (31%) too low and the 3 recombinations 0.28 eV (22%) too high. In rev-vdW-DF2, 29 differences between them of over 0.2 eV (0.87 on average) were 58% off, and 86% had the right sign. So rev-vdW-DF2 missed our pass mark (0.2 eV and 25%, with differences under 50% off and 85% right in sign). RPBE met it. Trends between faces are barely tested. No measured case had a halogen, a precursor or a large ligand, or was on Mo or a silicide.", "In all 26 whole reactions that were checked against tabulated enthalpies (of metal halides, carbonyls and RuO₄), all four methods put the way from the gaseous precursor to the film too far uphill, by a mean 1.6 to 1.9 eV a molecule (47% to 57% of the mean size). Their spread doesn't show this error, and how it's shared among the steps is unknown.", "A random 162 steps were searched again on PET-MAD alone, about three times as hard and from another seed. In rev-vdW-DF2 its top was over 0.1 eV lower (about 14% of a typical barrier) in 24, and that much higher in 11. Only 10 of the lower ones were converged saddles that lead to the products, and those were at most 0.5 eV lower.", "As a test of the program alone, VASP made r²SCAN+rVV10 single points on the same structures for 1099 steps of smaller fragments without spin. Its barriers differed from our DFT code's by a mean 0.004 eV (0.6% of their mean size), and by at most 0.03."], "outcome": "The top is a saddle that was converged on DFT's forces, with a negative curvature along its mode. DFT relaxations from its two sides gave the structures before and after it. Those could stop at 0.05 eV/Å, so either may be a shelf and no true minimum. It's the highest point of a path of several stages, not all of which DFT followed.", "top_above_the_reactants_eV": {"rev-vdW-DF2": 1.59, "r²SCAN+rVV10": 1.69, "optB88-vdW": 1.7, "RPBE": 1.19, "range": "0.51 eV, 33% of their mean size (0.11 eV without RPBE)"}, "reaction_energy_eV": {"rev-vdW-DF2": 0.22, "r²SCAN+rVV10": 0.29, "optB88-vdW": 0.29, "RPBE": 0.04, "range": "0.25 eV, 119% of their mean size (0.07 eV without RPBE)", "signs": "agree"}, "rates": {"about": "By transition-state theory, at kT/h over the highest in free energy of the top and the two sides, with no tunnelling, diffusion or count of equivalent paths. Where two fragments meet, a constant is per site, and is to be multiplied by both coverages. The adsorbate's atoms vibrate harmonically on a rigid slab, with imaginary modes and those under 50 cm⁻¹ raised to that, which understates the entropy of what is loosely bound.", "°C": [200, 300, 400], "forward": {"rev-vdW-DF2_zero_point_change_to_the_top_eV": -0.05, "rev-vdW-DF2_prefactor_over_the_top_at_300_°C_per_s": "8.0e+13", "log10_rate_constant_per_s": {"rev-vdW-DF2": [-2.6, 0.3, 2.4], "r²SCAN+rVV10": [-3.6, -0.5, 1.7], "optB88-vdW": [-3.7, -0.6, 1.6], "RPBE": [1.7, 3.9, 5.4], "range": [5.4, 4.5, 3.8], "range_without_RPBE": [1.1, 0.9, 0.8]}}, "backward": {"rev-vdW-DF2_zero_point_change_to_the_top_eV": -0.22, "rev-vdW-DF2_prefactor_over_the_top_at_300_°C_per_s": "2.0e+13", "log10_rate_constant_per_s": {"rev-vdW-DF2": [0.9, 3.1, 4.7], "r²SCAN+rVV10": [0.6, 2.9, 4.5], "optB88-vdW": [0.6, 2.9, 4.5], "RPBE": [3.2, 5.1, 6.4], "range": [2.6, 2.2, 1.9], "range_without_RPBE": [0.3, 0.2, 0.2]}}}, "in_rev-vdW-DF2": {"apart": {"Al(N(CH3)2)*": "Al to 3 Al and 2 Cu; N to 1 Al", "H*": "H to 1 Al", "Al*": "Al to 3 Al and 2 Cu", "HN(CH3)2*": "N to 1 Al"}, "along_the_path": {"before": {"eV_against_the_top_on_the_structures_mesh": -1.13, "parting_Al1–N6_Å": 1.81, "forming_N6–H11_Å": 2.89, "bonded": "Al to 3 Al and 1 Cu; H to 1 Al"}, "top": {"eV_against_the_top_on_the_structures_mesh": 0.0, "parting_Al1–N6_Å": 1.92, "forming_N6–H11_Å": 1.45, "bonded": "Al to 3 Al and 2 Cu; H to 1 Al"}, "after": {"eV_against_the_top_on_the_structures_mesh": -1.02, "parting_Al1–N6_Å": 2.1, "forming_N6–H11_Å": 1.03, "bonded": "Al to 3 Al and 2 Cu"}}, "at_the_top": {"bonds_to_the_slab_Å": {"Al1–Cu(s)": [2.57, 2.84], "Al1–Al(s)": [2.59, 2.59, 2.73], "H11–Al(s)": [2.01]}, "own_bonds_Å": {"Al1–N6": 1.92, "C2–N6": 1.46, "N6–C7": 1.46, "Al1–H11": 1.84}, "bader_charge_e": "not given, as its basins were doubtful", "work_function_eV": {"clean": 4.09, "with_it": 3.59}, "d_band_centre_of_the_bonded_atoms_when_clean_eV": -3.59, "largest_move_of_a_slab_atom_Å": 0.45, "wavenumbers_cm-1": "1258i 42 69 75 146 161 164 197 210 253 308 362 553 908 914 1038 1082 1106 1165 1221 1320 1386 1411 1419 1431 1441 1459 2893 2897 2940 2946 2984 2985", "structure_Å": "Al1 0.00 0.00 1.52; C2 -0.48 1.45 4.06; H3 -1.22 1.93 3.40; H4 0.03 2.23 4.65; H5 -1.03 0.79 4.76; N6 0.47 0.69 3.25; C7 1.62 0.20 3.99; H8 2.11 1.01 4.55; H9 1.33 -0.59 4.71; H10 2.35 -0.24 3.29; H11 0.91 1.49 2.12; Cu(s) 0.04 0.08 -1.32; Al(s) 1.22 2.07 0.22; Cu(s) -1.05 -1.78 0.00; Al(s) -2.13 0.53 0.15; Al(s) 1.49 -1.61 0.14"}}, "run_times": ["a search for a fragment's poses with the learned potential PET-MAD (125 atoms): 584 s on 16 vCPUs (AMD EPYC).", "a search for a step's saddles with the learned potential PET-MAD (126 atoms): 3,302 s on 16 vCPUs (AMD EPYC).", "rev-vdW-DF2 search for a saddle and its ends in our DFT code, with the learned potential PET-MAD choosing the steps, 2 runs (126 atoms): 1,142 to 1,967 s each on 16 vCPUs (AMD EPYC, Intel Xeon).", "rev-vdW-DF2 relaxation of a slab in our DFT code (115 atoms): 109 s on 16 vCPUs (Intel Xeon).", "rev-vdW-DF2 single point on a slab in our DFT code, with a search for lower electronic states, 3 runs (115 to 126 atoms): 36 to 630 s each on 16 vCPUs (AMD EPYC).", "r²SCAN+rVV10 single point on a slab in our DFT code, with a search for lower electronic states, 2 runs (115 to 126 atoms): 228 to 290 s each on 16 vCPUs (AMD EPYC).", "optB88-vdW single point on a slab in our DFT code, with a search for lower electronic states, 2 runs (115 to 126 atoms): 93 to 135 s each on 16 vCPUs (AMD EPYC, Intel Xeon).", "RPBE single point on a slab in our DFT code, with a search for lower electronic states, 2 runs (115 to 126 atoms): 48 to 85 s each on 16 vCPUs (AMD EPYC).", "searches for saddles and their ends with a learned potential, and not DFT (126 atoms): 22 s on one shared H100.", "rev-vdW-DF2 force constants of an adsorbate by finite differences in our DFT code, 2 runs (126 atoms): 1,129 to 1,497 s each on 16 vCPUs (AMD EPYC, Intel Xeon)."]}